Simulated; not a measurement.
{"material": "amorphous SiO₂/largely crystalline HfO₂ with an oxide layer of 75% Ge and 25% Pr", "family": "dipole layers between amorphous silica and largely crystalline hafnia", "design": {"dopant": "Ge", "codopant": "Pr", "share": 25}, "added_cations_1e14_per_cm2": {"Ge": 5.44, "Pr": 1.81}, "method": "Learned potentials made this structure. NEP89 quenched the two films, and PET-MAD relaxed them, and then, with every mass set to 25 u, melted the middle of the stack at 5000 K, held it at 3200 K for 4.5 ps, cooled it to 1400 K in 9 ps and then to 100 K, and relaxed it. r²SCAN in our DFT code at 500 eV (PAW, Γ point, dipole correction) then relaxed it for up to 12 steps, towards 0.12 eV/Å. Atoms tagged 0 stayed where the potentials put them, and those tagged 2 moved as one body. The undoped stacks' and crystalline oxides' values were calculated beforehand in our DFT code, with the same PAW files. A threshold shift is the vacuum step of a blank, which is the same stack with a layer of HfO₂, less this stack's. The learned potential is poor for open 4f shells, so it melted La in place of Pr, and only the DFT relaxation tells the two apart. There Pr is trivalent, with its 4f electrons held in the core, so their levels are left out of the gap.", "check_against_measurements": "This method missed its check: for six elements, differences between mean shifts were 0.32 V off, where 0.25 was allowed and predicting no change gives 0.44. That supports a large change's direction, and not its size. The other quantities are unchecked. No measured shift was compared for Ge. No measured shift was compared for Pr.", "limits": "There is no silicon channel, gate metal or fixed charge, and the layer was put at the interface by hand. The potentials have no explicit long-range electrostatics. PET-MAD's energies favour large dipoles more than r²SCAN's do, so it probably exaggerates differences between layers. The slab's free faces can set its gap. The melt's height is fixed by an assumed volume for each oxide, which the added thickness mostly repeats.", "note": "This is one small glass. Its step scatters from glass to glass by 0.6 to 1.2 V, depending on the layer, so only the mean of many is a prediction. A state's shares are as our DFT code divides it among the atoms, and another division would give other shares.", "caution": "Some of these results are doubtful; see the notes after them.", "zero_of_the_shifts": "The blank only adds HfO₂ to HfO₂, which should shift nothing, yet its vacuum step lies 0.26 ± 0.05 V from that of the stack with no layer, for an unknown cause. So the zero of these shifts is unsure by about that much, and those from the blank were mostly more negative than the measured ones. This layer's mean shift is negative from the blank and positive from the stack with no layer, so the calculation doesn't show which way it moves a threshold.", "threshold_shift_of_all_cells_V": {"mean": -0.194, "standard_error": 0.071, "cells": 126, "mean_from_the_stack_with_no_layer": 0.079}, "r2SCAN": {"vacuum_step_hafnia_less_silica_eV": -1.067, "slab_gap_eV": 3.799, "highest_filled_state_shares": {"O": 0.95, "Si": 0.01, "Hf": 0.02, "Ge": 0.01, "Pr": 0.01}, "lowest_empty_state_shares": {"O": 0.49, "Si": 0.01, "Hf": 0.36, "Ge": 0.14, "Pr": 0.0}, "threshold_shift_V": 0.151, "largest_force_left_eV_per_angstrom": 0.065, "dopants": {"Ge": {"effective_coordination_number": 4.24, "oxygen_bond_angstrom": 1.779, "share_of_its_oxygens_on_Si": 0.22, "share_of_its_oxygens_on_Hf": 0.7}, "Pr": {"effective_coordination_number": 5.9, "oxygen_bond_angstrom": 2.445, "share_of_its_oxygens_on_Si": 0.57, "share_of_its_oxygens_on_Hf": 0.57}}, "Si_O_Si_bridges": 43, "oxygens_on_one_Si": 10, "O_O_bonds": 0}, "structure_from_the_learned_potentials": {"cell_angstrom": [10.5, 10.5, 30.0], "elements": "O O O O O O O O O O Si O O Si O Si O Si Si Si O O Si O Si Si O O O O O O O O O Si Si Si Si O O O O Si Si Si Si O O O O O O Si O Si Si Si O Si Si O O O Si O O O O O O O O O Hf O O Hf O O O O Hf Hf O Hf Hf O O O O O O O Hf Hf Hf O O O Hf O O O O Hf O O O O O Hf Hf O O O O Hf O O O Hf Hf O O Hf Hf O O O Hf O Hf O O Hf Hf O Hf O Hf O O O Ge O O O O O O O Ge O Ge Ge O O O Ge O Ge Pr Pr O O O", "tags": "11111101011001100110110011000111111010000000110010101101010001010100000021221212222211112112111112211221111222121222221121212211222221111121221111111111111111111111111", "positions_angstrom": [[1.663, 4.613, 11.81], [3.107, 6.23, 13.216], [9.932, 10.233, 11.388], [1.56, 0.371, 10.002], [9.791, 4.144, 10.972], [10.278, 3.721, 13.58], [4.453, 9.65, 7.17], [9.777, 0.558, 14.13], [8.537, 1.467, 6.722], [9.132, 6.606, 11.543], [3.17, 5.11, 12.015], [7.376, 3.233, 5.409], [0.946, 4.693, 7.411], [3.913, 2.328, 12.741], [5.768, 0.017, 10.926], [6.876, 3.673, 9.332], [5.668, 2.308, 6.934], [6.213, 0.352, 12.444], [1.821, 1.876, 10.536], [7.638, 4.477, 6.45], [7.444, 4.815, 10.339], [6.96, 2.129, 9.856], [7.037, 1.801, 6.194], [3.736, 7.984, 9.229], [9.05, 0.239, 15.641], [0.032, 10.317, 9.892], [4.227, 7.091, 6.823], [0.634, 2.072, 7.002], [2.06, 8.692, 7.304], [8.842, 8.746, 13.143], [4.106, 3.936, 12.622], [3.786, 5.734, 10.646], [7.779, 0.667, 12.494], [0.739, 2.172, 11.706], [2.343, 7.848, 15.237], [10.15, 5.696, 7.434], [9.708, 7.373, 12.865], [1.544, 3.213, 7.74], [5.978, 0.838, 9.581], [6.539, 0.26, 5.817], [0.088, 8.867, 9.136], [5.784, 6.479, 8.799], [7.687, 3.846, 7.948], [4.573, 2.698, 8.06], [5.002, 8.187, 12.8], [4.714, 6.922, 9.994], [0.469, 8.68, 7.554], [9.09, 5.178, 6.309], [5.399, 7.592, 11.326], [5.279, 3.87, 8.974], [5.952, 9.45, 13.209], [10.352, 9.984, 6.778], [3.245, 1.922, 11.316], [9.129, 10.346, 12.789], [9.738, 0.863, 8.909], [0.333, 3.692, 12.101], [5.798, 6.813, 7.192], [8.977, 5.398, 10.426], [4.536, 1.378, 9.016], [9.944, 0.983, 7.308], [3.575, 8.362, 7.64], [3.466, 8.815, 12.736], [6.461, 5.6, 6.363], [2.98, 1.887, 14.011], [6.073, 9.755, 7.033], [5.339, 1.602, 12.958], [9.519, 5.755, 8.928], [6.605, 8.215, 6.881], [3.15, 3.108, 7.399], [6.627, 10.364, 8.449], [1.504, 2.949, 9.328], [10.481, 7.232, 7.037], [4.633, 1.291, 22.774], [9.662, 7.846, 19.763], [1.131, 8.012, 24.164], [1.128, 9.266, 22.58], [9.861, 4.737, 16.621], [6.379, 5.428, 23.063], [0.95, 5.528, 19.135], [1.133, 6.541, 22.776], [6.379, 4.053, 24.533], [8.127, 9.268, 22.581], [9.88, 5.429, 23.063], [4.632, 2.761, 24.165], [1.905, 8.274, 18.502], [1.211, 4.022, 20.398], [1.089, 9.046, 16.802], [8.01, 0.105, 19.088], [8.13, 6.544, 22.773], [6.497, 5.022, 20.98], [3.023, 3.48, 19.315], [1.134, 4.015, 22.584], [4.638, 6.969, 19.384], [3.133, 5.701, 17.388], [2.686, 6.615, 19.239], [1.392, 9.458, 20.325], [3.881, 3.842, 17.434], [2.882, 1.613, 24.591], [2.88, 4.054, 24.542], [4.556, 0.163, 15.99], [9.758, 1.137, 18.84], [9.876, 1.614, 24.591], [2.882, 6.864, 24.591], [6.702, 7.922, 20.084], [2.686, 2.337, 16.696], [6.379, 6.438, 18.416], [5.431, 4.495, 18.569], [6.38, 9.304, 24.539], [8.131, 1.296, 22.765], [4.63, 6.543, 22.772], [2.756, 0.116, 20.972], [9.878, 0.178, 23.064], [4.685, 4.059, 20.452], [6.379, 6.862, 24.59], [9.88, 6.864, 24.589], [4.636, 9.267, 22.578], [4.628, 4.016, 22.582], [2.88, 0.178, 23.063], [0.694, 10.345, 18.445], [8.053, 5.161, 19.031], [1.129, 1.291, 22.78], [4.746, 8.789, 20.455], [4.632, 8.012, 24.163], [9.999, 10.452, 20.831], [2.881, 9.305, 24.532], [8.13, 2.762, 24.16], [3.938, 6.114, 15.447], [4.384, 4.25, 15.552], [8.13, 4.02, 22.578], [6.385, 1.611, 24.588], [8.13, 8.013, 24.164], [9.879, 4.056, 24.535], [6.383, 0.176, 23.063], [2.911, 5.262, 20.974], [5.506, 2.353, 20.566], [9.623, 6.304, 18.42], [8.254, 9.1, 20.449], [9.761, 4.821, 20.952], [1.13, 2.764, 24.168], [6.372, 10.411, 20.908], [2.881, 5.426, 23.068], [9.875, 9.306, 24.536], [4.289, 9.876, 18.9], [1.65, 5.136, 15.141], [3.137, 1.059, 15.585], [7.517, 10.472, 15.399], [6.268, 8.924, 17.39], [0.278, 7.127, 16.836], [0.335, 2.627, 19.401], [5.933, 1.405, 18.098], [5.546, 6.53, 16.587], [9.723, 9.347, 16.155], [5.329, 10.331, 17.557], [5.252, 7.231, 14.087], [0.165, 5.901, 15.577], [6.658, 1.328, 19.742], [0.768, 7.807, 12.64], [2.819, 8.005, 20.784], [1.734, 0.055, 15.638], [8.096, 4.211, 20.58], [9.576, 6.581, 14.292], [2.272, 7.8, 13.494], [0.529, 2.917, 15.509], [7.21, 8.15, 15.49], [8.098, 2.498, 19.95], [8.07, 7.079, 17.437], [9.495, 1.405, 16.737]]}, "structure_after_r2SCAN": {"cell_angstrom": [10.5, 10.5, 30.0], "elements": "O O O O O O O O O O Si O O Si O Si O Si Si Si O O Si O Si Si O O O O O O O O O Si Si Si Si O O O O Si Si Si Si O O O O O O Si O Si Si Si O Si Si O O O Si O O O O O O O O O Hf O O Hf O O O O Hf Hf O Hf Hf O O O O O O O Hf Hf Hf O O O Hf O O O O Hf O O O O O Hf Hf O O O O Hf O O O Hf Hf O O Hf Hf O O O Hf O Hf O O Hf Hf O Hf O Hf O O O Ge O O O O O O O Ge O Ge Ge O O O Ge O Ge Pr Pr O O O", "tags": "11111101011001100110110011000111111010000000110010101101010001010100000021221212222211112112111112211221111222121222221121212211222221111121221111111111111111111111111", "positions_angstrom": [[1.626, 4.622, 11.696], [3.133, 6.217, 13.062], [9.958, 10.225, 11.353], [1.578, 0.36, 9.952], [9.75, 4.08, 10.922], [10.281, 3.728, 13.515], [4.453, 9.65, 7.17], [9.79, 0.511, 14.053], [8.537, 1.467, 6.722], [9.164, 6.604, 11.451], [3.146, 5.074, 11.897], [7.376, 3.233, 5.409], [0.946, 4.693, 7.411], [3.926, 2.294, 12.655], [5.76, 0.002, 10.909], [6.876, 3.673, 9.332], [5.668, 2.308, 6.934], [6.227, 0.334, 12.421], [1.842, 1.855, 10.504], [7.638, 4.477, 6.45], [7.427, 4.819, 10.334], [6.96, 2.128, 9.853], [7.037, 1.801, 6.194], [3.736, 7.984, 9.229], [9.042, 0.081, 15.527], [0.05, 10.317, 9.868], [4.227, 7.091, 6.823], [0.634, 2.072, 7.002], [2.06, 8.692, 7.304], [8.858, 8.698, 13.058], [4.073, 3.905, 12.522], [3.775, 5.697, 10.542], [7.793, 0.646, 12.429], [0.777, 2.153, 11.688], [2.422, 7.716, 15.119], [10.15, 5.696, 7.434], [9.762, 7.354, 12.757], [1.544, 3.213, 7.74], [5.978, 0.838, 9.581], [6.539, 0.26, 5.817], [0.088, 8.867, 9.136], [5.784, 6.479, 8.799], [7.687, 3.846, 7.948], [4.573, 2.698, 8.06], [5.04, 8.168, 12.724], [4.707, 6.906, 9.964], [0.469, 8.68, 7.554], [9.09, 5.178, 6.309], [5.431, 7.563, 11.263], [5.279, 3.87, 8.974], [5.988, 9.416, 13.155], [10.352, 9.984, 6.778], [3.286, 1.895, 11.22], [9.129, 10.308, 12.725], [9.738, 0.863, 8.909], [0.328, 3.675, 12.036], [5.798, 6.813, 7.192], [8.97, 5.366, 10.4], [4.536, 1.378, 9.016], [9.944, 0.983, 7.308], [3.575, 8.362, 7.64], [3.514, 8.814, 12.662], [6.461, 5.6, 6.363], [2.942, 1.763, 13.842], [6.073, 9.755, 7.033], [5.365, 1.602, 12.916], [9.519, 5.755, 8.928], [6.605, 8.215, 6.881], [3.15, 3.108, 7.399], [6.627, 10.364, 8.449], [1.504, 2.949, 9.328], [10.481, 7.232, 7.037], [4.706, 1.014, 22.443], [9.761, 7.605, 19.456], [1.204, 7.735, 23.832], [1.201, 8.988, 22.249], [9.945, 4.5, 16.363], [6.453, 5.15, 22.732], [1.044, 5.276, 18.824], [1.206, 6.263, 22.445], [6.452, 3.775, 24.202], [8.2, 8.99, 22.25], [9.954, 5.152, 22.732], [4.706, 2.483, 23.834], [1.954, 8.019, 18.219], [1.304, 3.779, 20.077], [1.099, 8.82, 16.566], [8.074, -0.161, 18.758], [8.203, 6.266, 22.442], [6.582, 4.771, 20.643], [3.116, 3.191, 19.03], [1.207, 3.737, 22.252], [4.715, 6.756, 19.042], [3.224, 5.432, 17.127], [2.768, 6.378, 18.942], [1.475, 9.194, 20.015], [3.971, 3.575, 17.142], [2.956, 1.335, 24.26], [2.953, 3.776, 24.211], [4.566, -0.061, 15.69], [9.84, 0.895, 18.653], [9.949, 1.337, 24.26], [2.956, 6.587, 24.26], [6.783, 7.642, 19.817], [2.706, 2.097, 16.473], [6.462, 6.168, 18.138], [5.505, 4.231, 18.281], [6.453, 9.027, 24.208], [8.204, 1.018, 22.434], [4.704, 6.265, 22.441], [2.822, -0.128, 20.652], [9.951, -0.099, 22.733], [4.767, 3.768, 20.142], [6.452, 6.584, 24.259], [9.954, 6.586, 24.258], [4.71, 8.99, 22.247], [4.701, 3.738, 22.251], [2.953, -0.099, 22.732], [0.784, 10.13, 18.186], [8.138, 4.86, 18.69], [1.203, 1.013, 22.449], [4.821, 8.551, 20.116], [4.705, 7.734, 23.832], [10.056, 10.208, 20.527], [2.954, 9.028, 24.201], [8.204, 2.485, 23.828], [4.004, 5.903, 15.223], [4.468, 4.035, 15.286], [8.204, 3.742, 22.246], [6.458, 1.334, 24.257], [8.203, 7.735, 23.833], [9.952, 3.778, 24.204], [6.456, -0.102, 22.732], [3.0, 5.016, 20.646], [5.64, 2.094, 20.277], [9.703, 6.027, 18.119], [8.326, 8.824, 20.116], [9.832, 4.582, 20.622], [1.204, 2.486, 23.836], [6.435, 10.143, 20.574], [2.955, 5.148, 22.737], [9.949, 9.028, 24.205], [4.31, 9.657, 18.585], [1.773, 4.934, 14.919], [3.13, 0.824, 15.347], [7.518, 10.322, 15.26], [6.297, 8.684, 17.157], [0.328, 6.896, 16.553], [0.413, 2.435, 19.046], [5.971, 1.174, 17.788], [5.655, 6.276, 16.319], [9.714, 9.165, 15.966], [5.364, 10.1, 17.246], [5.303, 7.154, 13.948], [0.246, 5.651, 15.293], [6.744, 1.059, 19.407], [0.809, 7.826, 12.544], [2.912, 7.759, 20.481], [1.709, -0.152, 15.366], [8.175, 3.943, 20.25], [9.63, 6.481, 14.121], [2.323, 7.781, 13.385], [0.556, 2.648, 15.335], [7.302, 7.947, 15.287], [8.195, 2.224, 19.644], [8.148, 6.854, 17.186], [9.533, 1.237, 16.591]]}, "notes_on_the_results": {"known_limit": "Where our DFT code holds a lanthanide's 4f shell in the core, it uses pslibrary's PAW files with an added f projector. That projector was set by agreement with VASP, so a repeat in VASP isn't wholly independent. "}, "run_times": ["melt and quench of 2 cells with the learned potential PET-MAD, 64 runs (167 atoms): 2,354 to 7,652 s each on 4 vCPUs (AMD EPYC, Intel Xeon).", "r²SCAN relaxation in our DFT code, 128 runs (167 atoms): 115 to 1,089 s each on 16 vCPUs (AMD EPYC, Intel Xeon).", "HSE06 single point in our DFT code, 4 runs (167 atoms): 449 to 905 s each on 16 vCPUs (AMD EPYC, Intel Xeon)."]}